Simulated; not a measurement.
{"formula": "ScRh3B", "space_group": "Pm-3m", "property": "vacancy", "of": {"defect": "B vacancy", "charge": 0}, "method": {"name": "r²SCAN supercell, relaxed in a fixed cell", "program": "dft", "known_error": "In 25 pure metals the vacancy's energy was 0.3 eV from the measured one on average and up to 1.1 eV off; no alloy or metallic compound was checked, and of magnetic compounds only two oxides, whose O vacancies were 0.3 and 0.9 eV too high."}, "notes": ["It is in a supercell of 60 atoms that repeats every 10.0 Å.", "In the compound the chemical potential of B is at most its element's, and wherever it is lower, the vacancy costs less by as much."], "values": {"formation_energy_with_its_atom_put_in_its_element_eV": 1.0, "the_same_with_no_atom_moved_eV": 1.71, "element_as": "α-rhombohedral B (space group R-3m)", "change_of_net_moment_muB": 0.0}, "structure": {"cell": {"a": 4.091}, "sites": [["Sc", "1a", 0, 0, 0], ["Rh", "3c", 0, 0.5, 0.5], ["B", "1b", 0.5, 0.5, 0.5]], "relaxed_in": "r²SCAN", "starting_structure": "a measured one from the Crystallography Open Database"}, "ground_state": {"method": "r²SCAN", "program": "dft", "energy_above_hull_meV_per_atom": 0, "magnetic_order": "none"}, "notes_on_the_results": {"notes": ["Relaxing moves the nearest atoms: 6 Rh by 0.11 Å inwards.", "A learned potential (PET-OMat) gave DFT its first guess, and found no other low minimum by pushing the atoms around this vacancy."]}, "run_times": {"this_property": ["The learned potential PET-OMat, relaxations of a supercell with a vacancy (59 atoms, 1 defect position): 35 s on 16 vCPUs (Intel Xeon).", "r²SCAN relaxation in a fixed cell, 2 runs (3×3×3 k-mesh): 33 s (59 atoms, 4 steps) and 33 s (60 atoms, 5 steps) on 16 vCPUs (AMD EPYC).", "r²SCAN single point, 4 runs (59 atoms): from 43 s (3×3×3 k-mesh) to 2.2 min (192 k-points) on 16 vCPUs (AMD EPYC), summing to 6.4 min.", "r²SCAN single point, 2 runs (5 atoms): 8 s (324 k-points) and 30 s (2,304 k-points) on 4 vCPUs (AMD EPYC).", "Together these used 2.2 vCPU-hours.", "Its runs, timed or not, include those on the perfect crystal, but not any shared ones behind its element's energy."]}}